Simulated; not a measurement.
{"formula": "Ba3SrGa2", "space_group": "Pmc2_1", "property": "Bader charges", "method": {"name": "r²SCAN, with Bader's analysis of the density", "program": "our DFT code", "known_error": "In our tests on over 100 crystals, our DFT code's and VASP's mean charges of an element differed by 0.01 e in the median, and by about 0.3 e at most, in perchlorates, where our DFT code's match a calculation with all the electrons."}, "notes": ["Sites are numbered by element in the order of the structure's list, and are given only where an element's atoms differ by 0.05 e or more.", "A Bader charge is not an oxidation state: in a salt it's usually smaller, and in an alloy it also counts how the atoms share the space.", "Our own script averages the atoms' charges, and gives any maximum of the density on a bond between two like atoms of a non-metal or metalloid to those atoms.", "Electrons between the atoms, as in an electride, count as an atom's unless the density has a maximum there."], "caution": "The crystal's structure or ground state is in some doubt; see the notes after the results.", "values": {"mean_charges_e": {"Ba": 0.94, "Sr": 1.19, "Ga": -2.0}, "charges_of_unlike_sites_e": {"Ga1": -2.03, "Ga2": -1.97}, "mean_basin_volumes_Å3": {"Ba": 34.7, "Sr": 26.7, "Ga": 53.3}}, "structure": {"cell": {"a": 5.634, "b": 10.467, "c": 8.047}, "sites": [["Ba", "2a", 0, 0.0749, 0], ["Ba", "2a", 0, 0.3293, 0.3572], ["Ba", "2b", 0.5, 0.17, 0.6746], ["Sr", "2b", 0.5, 0.4302, 0.0302], ["Ga", "2a", 0, 0.3565, 0.7793], ["Ga", "2b", 0.5, 0.1513, 0.2509]], "relaxed_in": "r²SCAN", "starting_structure": "a calculated one from the Alexandria database"}, "ground_state": {"method": "r²SCAN", "program": "our DFT code", "energy_above_hull_meV_per_atom": 41, "magnetic_order": "antiferromagnetic", "kind_of_order_is_decided_in_this_method": false}, "notes_on_the_results": {"notes": ["The remaining notes are on the crystal's structure and ground state.", "The magnetic order is undecided, since the lowest states are too close to rank with confidence. DFT often gives a metal weak moments that the real one lacks, so this one's may not be real."]}, "run_times": {"this_property": ["Our DFT code, r²SCAN single point with Bader charges, 2 runs (24 atoms, 100 k-points, spin-polarised): 2.9 to 8.9 min each on 16 vCPUs (AMD EPYC)."]}}